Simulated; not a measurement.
{"formula": "HfNbZn", "space_group": "Amm2", "property": "optical response and colour of a metal", "method": {"name": "r²SCAN", "program": "dft", "known_error": "In our tests on 21 metals, its reflectance near 633 nm missed the measured one by 4 percentage points in the median, but by 19 to 28 in copper, TiN and AuAl₂, and in an earlier test by 38 in VN."}, "notes": ["The spectrum is that of independent particles, without local fields or spin–orbit coupling. The free electrons' damping isn't calculated, but taken as 0.1 eV. The transitions between bands are smeared by 0.1 eV, and their lifetimes, which would smooth peaks and dips, are left out.", "A reflectance is a flat surface's at normal incidence, and the colour is that of its mirror reflection in daylight. They and ε are means over polarisations. The film is free-standing and has that mean ε, and the sunlight is AM1.5G. The sphere is far smaller than the wavelength, and a value for a range is a mean over photon energy.", "The lowest plasmon is taken as the first energy at which ε₁ rises through zero with an ε₂ under 2, or under 5 if that zero is sharp. The strongest peak of energy loss can lie far higher. Over 8 eV ε₁ often grazes zero, so the plasmon can be many eV wide, and another zero could have counted. Its energy hasn't been tested against measurement."], "structure": {"cell": {"a": 3.572, "b": 4.504, "c": 13.341}, "sites": [["Hf", "2a", 0, 0, 0], ["Hf", "2a", 0, 0, 0.3303], ["Nb", "2a", 0, 0, 0.6619], ["Nb", "2b", 0.5, 0, 0.8211], ["Zn", "2b", 0.5, 0, 0.1681], ["Zn", "2b", 0.5, 0, 0.4953]], "relaxed_in": "r²SCAN", "starting_structure": "a calculated one from the Alexandria database"}, "values": {"unscreened_plasma_energy_of_free_electrons_eV": 3.37, "least_unscreened_plasma_energy_over_polarisations_eV": 2.54, "polarisation_of_plasmon_and_onset": "along a", "lowest_plasmon_eV": 17.18, "interband_onset_eV": null, "reflectance_percent": {"450 nm": 55, "550 nm": 53, "633 nm": 54, "650 nm": 54}, "permittivity_at_633_nm": {"ε1": 1.7, "ε2": 22}, "interband_ε2": {"0.5 eV": 83, "0.75 eV": 59, "1 eV": 44, "1.25 eV": 33, "1.5 eV": 26, "2 eV": 21, "3 eV": 18, "5 eV": 8.3}, "colour_CIELAB": {"L*": 78, "a*": 1, "b*": -1, "C*": 2}, "sunlight_absorbed_by_an_opaque_piece_percent": 40, "daylight_through_a_10_nm_film_percent": 20, "width_of_hyperbolic_range_eV": 0.0, "absorption_of_a_small_sphere_in_water_um2_per_um3": {"400 to 700 nm": 12, "700 to 1350 nm": 4.8}, "mean_interband_ε2_from_800_to_2500_nm": 47}, "ground_state": {"method": "r²SCAN", "program": "dft", "energy_above_hull_meV_per_atom": 82, "magnetic_order": "none"}, "notes_on_the_results": {"notes": ["The free electrons' plasma energy is 3.37 eV (4.3 along a, 2.5 along b and 3.0 along c). The plasmon is given for light polarised along a, where the crystal conducts best. That polarisation's ε₁ first rises through zero at 5.80 eV, but with an ε₂ of 7.5 that is too damped to count as a plasmon. The lowest zero that is sharp, or has little loss, is the plasmon at 17.18 eV.", "For light polarised along a, the ε₂ of the transitions between bands is already over 1 at 0.3 eV, the lowest energy that is looked at, so no onset is given. A clear window, in which it stays under 1 just above the plasmon, is looked for only where the plasmon lies under 5 eV.", "At 633 nm, by axis, ε is −2.6 + 20i along a, 4.4 + 22i along b and 3.4 + 23i along c. Depending on the polarisation, it reflects 56% along a, 52% along b and 54% along c, a contrast of 4 points.", "The absorption of a small sphere of it in water has no strong, clear peak between 0.5 and 5 eV, but rises to 62 μm² per μm³ by 5 eV. The sphere's plasmon needs ε₁ near −3.5 and a small ε₂.", "From 1.54 eV to 2.78 eV, ε₁ is negative for one polarisation and positive for another, and that is the widest of several such stretches. But to count as hyperbolic it has to be larger in size than ε₂ in both, and no such range is 0.05 eV wide. Within that stretch it comes nearest at 1.88 eV, where ε is −3.6 + 21i along a, 3.6 + 22i along b and 3.1 + 23i along c."]}, "run_times": {"this_property": ["r²SCAN single point with independent-particle optics (6 atoms, 560 k-points, 140-point k-mesh for the optics, 105 bands, k·p interpolation between the k-points): 95 s on 4 vCPUs (Intel Xeon)."]}}